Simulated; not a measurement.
{"formula": "La2MgGa", "space_group": "P4/mmm", "property": "orbital make-up of the electronic states", "method": {"name": "r²SCAN, with Löwdin's projections of the states", "program": "our DFT code", "known_error": "In our tests on 61 crystals, our DFT code and VASP agreed within 0.05 eV on a centre and 1 point on a share nine times in ten, but another choice of orbitals often changes a share by 10 to 60% of itself, and typically moves a centre by 0.1 eV, or by 0.3 for an early metal's d and 0.7 for a metal's p."}, "notes": ["Our DFT code projects the states on free atoms' orbitals, made orthogonal by Löwdin's method, and our own script averages over energy, so counts and shares are approximate.", "A shell's centre is the mean energy of the middle 80% of its filled states, over all its element's atoms, and its marks are the means around their 10% and 90% points. Its count includes its share of the bonds, so a formally empty shell has one too.", "Energies are from the Fermi level, and states are counted down to −12 eV, or −17 for La 5d, Ga 4s and Ga 4p. A shell may have gaps between its marks, so its centre is a mean and needn't be a level. Weight in a distant band can pull a mark far out, and the centre too.", "Densities of states are of both spins, and are converged to about 5%, except beside narrow peaks and in dips. Those at the Fermi level are averaged over about 0.1 eV, so beside a steep edge they take in its tail.", "The rest of the states lies in shells that aren't named, such as most elements' outer s, or in no orbital, as between the atoms. Most metals' empty p shells aren't projected on, so their neighbours' counts and shares take in part of that weight.", "The d shell of La is wide enough to take in part of the neighbours' states, so its weight in the filled states and at the Fermi level can be too high.", "The f shell of La is empty in the free atom, so its count is mixed in from other states, and its weight in the filled states and at the Fermi level depends much on the projection."], "structure": {"cell": {"a": 5.418, "c": 3.915}, "sites": [["La", "2e", 0, 0.5, 0.5], ["Mg", "1a", 0, 0, 0], ["Ga", "1c", 0.5, 0.5, 0]], "relaxed_in": "r²SCAN", "starting_structure": "a calculated one from the Alexandria database"}, "values": {"filled_shells": {"La 5d": {"electrons_per_atom": 2.4, "centre_eV": -1.33, "lower_mark_eV": -4.1, "upper_mark_eV": -0.2}, "La 4f": {"electrons_per_atom": 0.1, "centre_eV": -0.73, "lower_mark_eV": -2.4, "upper_mark_eV": -0.1}, "Ga 4s": {"electrons_per_atom": 1.3, "centre_eV": -5.72, "lower_mark_eV": -6.3, "upper_mark_eV": -4.5}, "Ga 4p": {"electrons_per_atom": 2.2, "centre_eV": -1.27, "lower_mark_eV": -2.8, "upper_mark_eV": -0.2}}, "states_at_the_fermi_level_per_eV_per_atom": 1.11, "mean_states_per_eV_per_atom_in_ranges_from_the_fermi_level": {"−1.5 to 0 eV": 0.92, "−0.3 to 0 eV": 1.18, "0 to 0.3 eV": 0.71, "0 to 1.5 eV": 0.98}, "shares_at_the_fermi_level_percent": {"La 5d": 61, "Ga 4p": 19, "La 4f": 7, "Ga 4s": 1, "the rest": 12}, "states_at_the_fermi_level_per_eV_per_atom_of_its_element": {"La 5d": 1.35, "La 4f": 0.16, "Ga 4s": 0.046, "Ga 4p": 0.84}}, "ground_state": {"method": "r²SCAN", "program": "our DFT code", "energy_above_hull_meV_per_atom": 73, "magnetic_order": "none"}, "notes_on_the_results": {"notes": ["Within 1.5 eV of the Fermi level the density of states, per eV and atom and averaged over about 0.1 eV, is highest (1.98) at +1.05 eV. Within 1.5 eV of the Fermi level it is lowest (0.25) at +0.50 eV.", "The remaining notes are on the crystal's structure and ground state.", "The crystal lies 73 meV per atom above another structure of this formula, one built by analogy with a form of Ba₂MgGa, in space group Cmcm."]}, "run_times": {"this_property": ["Our DFT code, r²SCAN single point with density of states (4 atoms, 441 k-points, 2,448-point k-mesh for the density of states): 32 s on 4 vCPUs (Intel Xeon)."]}}